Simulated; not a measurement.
{"formula": "C22H36CuN6O12", "space_group": "P-1", "property": "orbital make-up of the electronic states", "method": {"name": "r²SCAN+rVV10, with Löwdin's projections of the states", "program": "our DFT code", "known_error": "In our tests on 61 crystals, our DFT code and VASP agreed within 0.05 eV on a centre and 1 point on a share nine times in ten, but another choice of orbitals often changes a share by 10 to 60% of itself, and typically moves a centre by 0.1 eV, or by 0.3 for an early metal's d and 0.7 for a metal's p."}, "notes": ["Our DFT code projects the states on free atoms' orbitals, made orthogonal by Löwdin's method, and our own script averages over energy, so counts and shares are approximate.", "A shell's centre is the mean energy of the middle 80% of its filled states, over all its element's atoms, and its marks are the means around their 10% and 90% points. Its count includes its share of the bonds, so a formally empty shell has one too.", "What a shell has below the lowest energy that is counted, as in the 2s bands of N, O and F, is left out, so its count can be short.", "Energies are from the valence-band top, and states are counted down to −12 eV. A shell may have gaps between its marks, so its centre is a mean and needn't be a level. Weight in a distant band can pull a mark far out, and the centre too.", "The shares of the highest filled and the lowest empty state are means over any states that are degenerate with them. Those within 0.3 eV can differ, since a flatter band nearby can outweigh that state.", "The rest of the states lies in shells that aren't named, such as most elements' outer s, or in no orbital, as between the atoms. Most metals' empty p shells aren't projected on, so their neighbours' counts and shares take in part of that weight.", "The remaining notes are on the crystal's structure and ground state.", "r²SCAN binds monovalent Cu in oxides too weakly against divalent Cu and the metal, by about 0.1 eV for each Cu atom in our test against measurement. So it makes Cu₂O unstable against CuO and Cu, though the real one is stable.", "Without a U, the gap in r²SCAN+rVV10 of a compound with moments on an open d shell can be several times too narrow.", "r²SCAN+rVV10 can choose the wrong magnetic order, or give one to a crystal that really has none."], "caution": "The crystal's structure or ground state is in some doubt; see the notes after the results.", "structure": {"cell": {"a": 7.059, "b": 9.129, "c": 11.025, "alpha": 73.96, "beta": 84.89, "gamma": 68.4}, "sites": [["N", "2i", 0.1301, 0.7613, 0.0323], ["N", "2i", 0.3053, 0.4994, 0.0981], ["N", "2i", 0.3805, 0.0161, 0.6285], ["H", "2i", 0.0019, 0.6581, 0.3298], ["H", "2i", 0.0723, 0.5916, 0.77], ["H", "2i", 0.063, 0.0876, 0.6216], ["H", "2i", 0.0994, 0.5666, 0.5531], ["H", "2i", 0.1842, 0.107, 0.4721], ["H", "2i", 0.2069, 0.7156, 0.4847], ["H", "2i", 0.201, 0.9107, 0.5713], ["H", "2i", 0.1903, 0.4638, 0.3539], ["H", "2i", 0.2544, 0.7883, 0.2424], ["H", "2i", 0.299, 0.1061, 0.9452], ["H", "2i", 0.3208, 0.2451, 0.6624], ["H", "2i", 0.36, 0.5073, 0.5185], ["H", "2i", 0.3808, 0.9165, 0.9594], ["H", "2i", 0.4022, 0.3894, 0.1581], ["H", "2i", 0.4266, 0.2233, 0.5123], ["H", "2i", 0.3848, 0.1157, 0.2454], ["H", "2i", 0.4521, 0.594, 0.2718], ["H", "2i", 0.419, 0.8747, 0.3488], ["Cu", "1a", 0, 0, 0], ["C", "2i", 0.0015, 0.79, 0.8251], ["C", "2i", 0.1203, 0.6885, 0.9407], ["C", "2i", 0.1628, 0.5898, 0.3543], ["C", "2i", 0.1962, 0.0318, 0.5691], ["C", "2i", 0.2099, 0.5953, 0.4845], ["C", "2i", 0.2301, 0.5227, 0.9818], ["C", "2i", 0.2438, 0.6438, 0.1267], ["C", "2i", 0.2649, 0.3865, 0.9245], ["C", "2i", 0.2894, 0.6594, 0.2499], ["C", "2i", 0.4288, 0.1615, 0.6126], ["C", "2i", 0.4857, 0.8782, 0.7109], ["O", "2i", 0.013, 0.2825, 0.2589], ["O", "2i", 0.0842, 0.062, 0.1892], ["O", "2i", 0.187, 0.4209, 0.8168], ["O", "2i", 0.2651, 0.0171, 0.9276], ["O", "2i", 0.3666, 0.2443, 0.9878], ["O", "2i", 0.4458, 0.7512, 0.7368]], "relaxed_in": "r²SCAN+rVV10", "starting_structure": "a measured one from the Crystallography Open Database"}, "values": {"filled_shells": {"N 2p": {"electrons_per_atom": 3.4, "centre_eV": -5.19, "lower_mark_eV": -9.9, "upper_mark_eV": -0.9}, "H 1s": {"electrons_per_atom": 0.6, "centre_eV": -5.37, "lower_mark_eV": -9.5, "upper_mark_eV": -2.3}, "Cu 3d": {"electrons_per_atom": 9.2, "centre_eV": -1.94, "lower_mark_eV": -4.5, "upper_mark_eV": -0.4}, "C 2p": {"electrons_per_atom": 2.6, "centre_eV": -5.23, "lower_mark_eV": -9.2, "upper_mark_eV": -2.1}, "O 2p": {"electrons_per_atom": 4.8, "centre_eV": -3.78, "lower_mark_eV": -8.0, "upper_mark_eV": -1.0}}, "shares_within_0.3_eV_of_the_valence_band_top_percent": {"Cu 3d": 49, "O 2p": 32, "N 2p": 7, "C 2p": 6, "H 1s": 1, "the rest": 4}, "shares_within_0.3_eV_of_the_conduction_band_bottom_percent": {"Cu 3d": 64, "O 2p": 14, "N 2p": 11, "C 2p": 1, "H 1s": 1, "the rest": 9}, "shares_of_the_highest_filled_state_percent": {"Cu 3d": 56, "O 2p": 35, "N 2p": 3, "C 2p": 2, "H 1s": 1, "the rest": 4}, "shares_of_the_lowest_empty_state_percent": {"Cu 3d": 65, "O 2p": 13, "N 2p": 11, "H 1s": 1, "C 2p": 1, "the rest": 10}, "other_spins_edge_below_the_valence_band_top_eV": 0.28, "other_spins_edge_above_the_conduction_band_bottom_eV": 1.25, "top_and_bottom_have_opposite_spins": false}, "ground_state": {"method": "r²SCAN+rVV10", "program": "our DFT code", "energy_above_hull_meV_per_atom": 136, "magnetic_order": "ferromagnetic", "kind_of_order_is_decided_in_this_method": false}, "notes_on_the_results": {"notes": ["The remaining notes are on the crystal's structure and ground state.", "Its volume ends 7% smaller than in the measured structure from which it began. The calculation leaves out thermal and zero-point expansion.", "The magnetic order is undecided, since the lowest states are too close to rank with confidence. The spins lie 7.1 Å or more apart and hardly couple, so they would be paramagnetic at all but the lowest temperatures."]}, "run_times": {"this_property": ["Our DFT code, r²SCAN+rVV10 single point with density of states (77 atoms, 36 k-points, 378-point k-mesh for the density of states, spin-polarised): 9.8 min on 16 vCPUs (Intel Xeon)."]}}